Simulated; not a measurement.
{"material": "amorphous SiO₂/largely crystalline HfO₂ with an oxide layer of 50% Li and 50% Sc", "family": "dipole layers between amorphous silica and largely crystalline hafnia", "design": {"dopant": "Sc", "codopant": "Li", "share": 50}, "added_cations_1e14_per_cm2": {"Li": 3.63, "Sc": 3.63}, "method": "Learned potentials made this structure. NEP89 quenched the two films, and PET-MAD relaxed them, and then, with every mass set to 25 u, melted the middle of the stack at 5000 K, held it at 3200 K for 4.5 ps, cooled it to 1400 K in 9 ps and then to 100 K, and relaxed it. r²SCAN at 500 eV (PAW, Γ point, dipole correction) then relaxed it for up to 12 steps, towards 0.12 eV/Å. Atoms tagged 0 stayed where the potentials put them, and those tagged 2 moved as one body. The undoped stacks' and crystalline oxides' values were calculated beforehand in the DFT code, with the same PAW files. A threshold shift is the vacuum step of a blank, which is the same stack with a layer of HfO₂, less this stack's.", "check_against_measurements": "This method missed its check: for six elements, differences between mean shifts were 0.32 V off, where 0.25 was allowed and predicting no change gives 0.44. That supports a large change's direction, and not its size. The other quantities are unchecked. No measured shift was compared for Li. Measured with Sc alone, in other stacks: −0.05 V for a whole film of its oxide, with fixed charge taken out (Adachi et al., ECS Transactions 11(4), 157, 2007).", "limits": "There is no silicon channel, gate metal or fixed charge, and the layer was put at the interface by hand. The potentials have no explicit long-range electrostatics. PET-MAD's energies favour large dipoles more than r²SCAN's do, so it probably exaggerates differences between layers. The slab's free faces can set its gap. The melt's height is fixed by an assumed volume for each oxide, which the added thickness mostly repeats.", "note": "This is one small glass. Its step scatters from glass to glass by 0.6 to 1.2 V, depending on the layer, so only the mean of many is a prediction. A state's shares are as the DFT code divides it among the atoms, and another division would give other shares.", "zero_of_the_shifts": "The blank only adds HfO₂ to HfO₂, which should shift nothing, yet its vacuum step lies 0.26 ± 0.05 V from that of the stack with no layer, for an unknown cause. So the zero of these shifts is unsure by about that much, and those from the blank were mostly more negative than the measured ones.", "threshold_shift_of_all_cells_V": {"mean": -0.654, "standard_error": 0.082, "cells": 128, "mean_from_the_stack_with_no_layer": -0.389}, "r2SCAN": {"vacuum_step_hafnia_less_silica_eV": -0.461, "slab_gap_eV": 4.336, "highest_filled_state_shares": {"Si": 0.03, "O": 0.93, "Hf": 0.0, "Sc": 0.0, "Li": 0.03}, "lowest_empty_state_shares": {"Si": 0.0, "O": 0.4, "Hf": 0.58, "Sc": 0.02, "Li": 0.0}, "threshold_shift_V": -1.405, "largest_force_left_eV_per_angstrom": 0.068, "dopants": {"Li": {"effective_coordination_number": 2.42, "oxygen_bond_angstrom": 1.925, "share_of_its_oxygens_on_Si": 1.0, "share_of_its_oxygens_on_Hf": 0.11}, "Sc": {"effective_coordination_number": 4.83, "oxygen_bond_angstrom": 2.056, "share_of_its_oxygens_on_Si": 0.38, "share_of_its_oxygens_on_Hf": 0.69}}, "Si_O_Si_bridges": 39, "oxygens_on_one_Si": 18, "O_O_bonds": 0}, "structure_from_the_learned_potentials": {"cell_angstrom": [10.5, 10.5, 28.0], "elements": "Si O O O O Si O Si O O O O O O O O Si O O O O Si Si O Si Si Si Si O O O O O O O O O Si O O O Si Si O O O Si O Si Si Si Si O O Si O O O O O O O Si Si O O Si Si O Si O O O O O O O Hf O O O O O O Hf Hf Hf Hf Hf Hf Hf O O Hf Hf Hf Hf Hf Hf Hf Hf Hf Hf O O O O O Hf O O O Hf O O Hf O O O O O O O O O O O O O Hf O O Hf O O O O O Hf O O O O O Sc Sc O O Li O Sc Li Li O O O Li O Sc O", "tags": "0000011001100101111111111000100010000001101111100111010010010100111111102211121211121211122221211111122122122111212211122212221222112222111221121111111111111111", "positions_angstrom": [[9.438, 1.567, 7.327], [3.667, 6.087, 7.486], [10.252, 8.343, 5.706], [7.912, 2.169, 7.48], [0.241, 3.894, 8.608], [2.511, 7.108, 17.417], [4.334, 1.086, 14.204], [0.986, 3.529, 7.234], [6.335, 0.138, 7.241], [5.743, 7.39, 11.904], [7.772, 0.644, 10.617], [3.45, 8.221, 9.01], [4.907, 9.695, 5.349], [2.2, 2.087, 10.031], [9.073, 8.654, 8.206], [1.825, 3.947, 11.739], [0.476, 4.768, 12.245], [6.54, 2.811, 11.63], [1.488, 5.884, 9.733], [5.394, 9.259, 13.755], [0.691, 6.374, 12.409], [6.374, 6.586, 10.686], [9.004, 9.372, 13.854], [0.086, 4.062, 13.609], [0.057, 5.21, 9.538], [6.342, 1.71, 7.596], [2.511, 9.424, 8.419], [1.383, 8.343, 5.91], [3.497, 8.423, 17.319], [2.467, 2.821, 7.357], [5.47, 8.047, 7.29], [5.261, 2.635, 6.78], [7.013, 5.195, 11.187], [9.355, 0.16, 6.546], [1.267, 4.969, 6.56], [10.402, 2.577, 6.471], [9.43, 6.233, 8.946], [3.481, 10.419, 5.761], [10.253, 1.352, 8.721], [1.636, 10.128, 9.576], [5.277, 6.378, 9.465], [2.72, 5.62, 6.24], [5.455, 0.296, 13.301], [9.97, 4.62, 10.971], [5.879, 1.827, 9.187], [7.444, 7.655, 9.997], [1.703, 2.331, 11.589], [7.583, 8.795, 5.961], [6.082, 9.27, 6.426], [6.422, 1.464, 10.726], [3.02, 2.014, 14.24], [8.978, 7.664, 9.481], [2.229, 6.995, 5.476], [10.342, 8.548, 13.355], [9.071, 9.065, 6.617], [2.196, 9.582, 5.191], [2.362, 1.598, 12.804], [1.453, 8.596, 7.516], [3.56, 4.339, 5.573], [9.917, 7.954, 10.806], [3.37, 10.364, 7.401], [7.899, 9.207, 12.699], [4.518, 7.212, 8.298], [3.714, 2.834, 6.26], [0.304, 1.445, 11.275], [0.328, 4.035, 17.012], [9.838, 7.35, 12.396], [6.739, 4.175, 12.481], [5.35, 0.514, 11.64], [0.904, 1.073, 9.772], [6.852, 0.956, 13.755], [3.457, 1.497, 5.33], [0.286, 10.02, 20.783], [3.79, 2.246, 20.991], [9.324, 2.302, 15.681], [1.939, 1.539, 15.38], [7.23, 1.501, 17.194], [7.289, 0.774, 22.371], [5.535, 3.531, 19.102], [7.285, 10.019, 20.784], [5.524, 0.77, 19.042], [5.707, 3.11, 15.77], [2.019, 3.652, 19.128], [5.537, 7.18, 22.802], [7.588, 5.338, 18.551], [3.788, 0.772, 22.37], [9.065, 2.452, 17.738], [7.142, 10.191, 18.593], [9.37, 7.665, 16.808], [2.037, 8.611, 21.267], [9.038, 3.364, 21.287], [9.036, 4.738, 22.756], [2.039, 1.924, 22.807], [9.384, 4.383, 15.153], [5.538, 8.61, 21.267], [0.058, 10.141, 18.686], [5.253, 2.216, 17.596], [6.671, 7.738, 13.649], [5.571, 7.588, 17.03], [3.932, 4.91, 18.685], [3.868, 9.947, 18.7], [7.287, 6.03, 22.381], [3.787, 6.031, 22.381], [5.518, 8.711, 19.182], [9.037, 7.179, 22.802], [5.536, 9.985, 22.734], [8.469, 6.687, 12.868], [2.035, 4.738, 22.756], [5.539, 3.362, 21.288], [10.328, 9.542, 16.716], [7.499, 7.035, 17.347], [6.252, 9.443, 16.941], [0.287, 6.03, 22.38], [5.742, 6.76, 15.204], [3.786, 4.77, 20.802], [0.288, 0.774, 22.37], [9.118, 3.792, 19.213], [7.99, 4.191, 16.942], [0.429, 1.398, 17.646], [0.286, 4.772, 20.8], [5.537, 4.738, 22.755], [7.288, 4.772, 20.801], [3.469, 1.112, 17.639], [0.288, 2.249, 20.991], [9.04, 9.983, 22.735], [2.036, 7.18, 22.8], [3.577, 6.069, 16.719], [3.788, 7.494, 20.985], [0.286, 7.493, 20.983], [9.038, 8.609, 21.267], [2.359, 6.307, 18.898], [9.395, 6.271, 18.584], [2.039, 3.362, 21.287], [9.038, 1.922, 22.809], [7.287, 7.493, 20.984], [7.29, 2.248, 20.992], [3.182, 3.582, 14.456], [5.587, 6.025, 18.477], [0.528, 5.176, 18.676], [5.54, 1.923, 22.809], [2.039, 9.985, 22.735], [3.766, 3.628, 17.189], [8.99, 8.856, 18.95], [3.783, 10.019, 20.782], [7.291, 2.186, 15.091], [0.155, 0.704, 15.569], [8.318, 8.596, 15.12], [5.461, 4.726, 13.269], [7.103, 9.453, 11.074], [9.539, 6.237, 15.49], [2.029, 2.616, 17.245], [1.535, 7.393, 10.725], [8.933, 0.931, 12.054], [7.834, 3.859, 13.757], [8.882, 0.873, 18.99], [1.937, 9.338, 19.136], [2.775, 4.616, 10.08], [9.565, 0.364, 13.982], [4.667, 4.699, 15.088], [0.944, 7.062, 17.094]]}, "structure_after_r2SCAN": {"cell_angstrom": [10.5, 10.5, 28.0], "elements": "Si O O O O Si O Si O O O O O O O O Si O O O O Si Si O Si Si Si Si O O O O O O O O O Si O O O Si Si O O O Si O Si Si Si Si O O Si O O O O O O O Si Si O O Si Si O Si O O O O O O O Hf O O O O O O Hf Hf Hf Hf Hf Hf Hf O O Hf Hf Hf Hf Hf Hf Hf Hf Hf Hf O O O O O Hf O O O Hf O O Hf O O O O O O O O O O O O O Hf O O Hf O O O O O Hf O O O O O Sc Sc O O Li O Sc Li Li O O O Li O Sc O", "tags": "0000011001100101111111111000100010000001101111100111010010010100111111102211121211121211122221211111122122122111212211122212221222112222111221121111111111111111", "positions_angstrom": [[9.438, 1.567, 7.327], [3.667, 6.087, 7.486], [10.252, 8.343, 5.706], [7.912, 2.169, 7.48], [0.241, 3.894, 8.608], [2.672, 7.756, 17.273], [4.549, 1.428, 14.161], [0.986, 3.529, 7.234], [6.335, 0.138, 7.241], [5.845, 7.636, 11.855], [7.87, 0.992, 10.566], [3.45, 8.221, 9.01], [4.907, 9.695, 5.349], [2.257, 2.154, 9.928], [9.073, 8.654, 8.206], [1.927, 4.091, 11.629], [0.631, 4.96, 12.2], [6.478, 3.106, 11.543], [1.518, 5.936, 9.612], [5.584, 9.556, 13.74], [0.849, 6.58, 12.296], [6.419, 6.778, 10.65], [9.188, 9.718, 13.672], [0.276, 4.371, 13.619], [0.09, 5.238, 9.511], [6.342, 1.71, 7.596], [2.511, 9.424, 8.419], [1.383, 8.343, 5.91], [3.683, 9.052, 17.14], [2.467, 2.821, 7.357], [5.47, 8.047, 7.29], [5.261, 2.635, 6.78], [7.183, 5.441, 11.093], [9.355, 0.16, 6.546], [1.267, 4.969, 6.56], [10.402, 2.577, 6.471], [9.43, 6.233, 8.946], [3.481, 10.419, 5.761], [10.253, 1.352, 8.721], [1.658, 10.172, 9.566], [5.292, 6.447, 9.487], [2.72, 5.62, 6.24], [5.637, 0.585, 13.262], [10.064, 4.729, 10.99], [5.861, 1.911, 9.158], [7.474, 7.811, 9.924], [1.824, 2.47, 11.488], [7.583, 8.795, 5.961], [6.082, 9.27, 6.426], [6.466, 1.711, 10.694], [3.231, 2.355, 14.099], [9.014, 7.679, 9.466], [2.229, 6.995, 5.476], [10.504, 8.829, 13.205], [9.071, 9.065, 6.617], [2.196, 9.582, 5.191], [2.599, 1.821, 12.684], [1.453, 8.596, 7.516], [3.56, 4.339, 5.573], [9.991, 8.047, 10.723], [3.37, 10.364, 7.401], [8.084, 9.459, 12.526], [4.518, 7.212, 8.298], [3.714, 2.834, 6.26], [0.411, 1.586, 11.259], [0.446, 4.588, 16.835], [9.996, 7.564, 12.343], [6.837, 4.457, 12.379], [5.45, 0.743, 11.614], [0.943, 1.135, 9.753], [7.063, 1.25, 13.619], [3.457, 1.497, 5.33], [0.471, 10.717, 20.586], [3.976, 2.943, 20.794], [9.453, 2.798, 15.516], [2.12, 1.965, 15.232], [7.424, 2.086, 17.073], [7.474, 1.471, 22.175], [5.74, 4.216, 18.902], [7.47, 10.716, 20.588], [5.707, 1.407, 18.867], [5.898, 3.571, 15.566], [2.212, 4.312, 18.893], [5.722, 7.878, 22.606], [7.727, 5.935, 18.379], [3.974, 1.469, 22.174], [9.275, 3.053, 17.577], [7.341, 10.831, 18.407], [9.53, 8.236, 16.668], [2.222, 9.308, 21.071], [9.223, 4.061, 21.09], [9.221, 5.435, 22.56], [2.224, 2.621, 22.61], [9.444, 4.924, 15.014], [5.723, 9.308, 21.07], [0.246, 10.762, 18.497], [5.448, 2.85, 17.445], [6.846, 8.031, 13.549], [5.752, 8.201, 16.863], [4.083, 5.564, 18.482], [4.051, 10.598, 18.51], [7.472, 6.727, 22.185], [3.972, 6.728, 22.184], [5.699, 9.375, 18.978], [9.222, 7.876, 22.606], [5.721, 10.682, 22.537], [8.652, 6.892, 12.887], [2.22, 5.435, 22.559], [5.724, 4.059, 21.091], [10.455, 10.129, 16.542], [7.658, 7.618, 17.195], [6.485, 10.045, 16.744], [0.472, 6.727, 22.184], [5.95, 7.138, 15.135], [3.971, 5.467, 20.605], [0.473, 1.471, 22.174], [9.295, 4.427, 19.024], [8.134, 4.765, 16.768], [0.641, 1.992, 17.46], [0.472, 5.469, 20.604], [5.722, 5.436, 22.559], [7.473, 5.469, 20.604], [3.653, 1.775, 17.478], [0.473, 2.946, 20.795], [9.225, 10.68, 22.538], [2.221, 7.877, 22.604], [3.691, 6.681, 16.573], [3.973, 8.191, 20.789], [0.472, 8.19, 20.787], [9.223, 9.306, 21.071], [2.526, 6.971, 18.757], [9.546, 6.877, 18.429], [2.224, 4.06, 21.09], [9.224, 2.62, 22.612], [7.472, 8.19, 20.788], [7.475, 2.945, 20.796], [3.388, 3.928, 14.261], [5.733, 6.692, 18.331], [0.687, 5.808, 18.472], [5.726, 2.62, 22.613], [2.224, 10.682, 22.539], [3.979, 4.265, 16.961], [9.166, 9.489, 18.776], [3.968, 10.716, 20.586], [7.452, 2.544, 14.945], [0.285, 1.236, 15.373], [8.48, 9.021, 14.963], [5.62, 5.144, 13.155], [7.318, 9.732, 10.902], [9.742, 6.742, 15.41], [2.213, 3.232, 17.006], [1.612, 7.459, 10.598], [8.968, 1.344, 12.029], [7.969, 4.149, 13.579], [9.101, 1.503, 18.84], [2.124, 9.972, 18.943], [2.858, 4.73, 9.965], [9.756, 0.712, 13.785], [4.797, 5.146, 14.964], [1.104, 7.687, 16.949]]}, "run_times": ["melt and quench of 2 cells with the learned potential PET-MAD, 64 runs (160 atoms): 2,253 to 5,041 s each on 4 vCPUs (AMD EPYC, Intel Xeon).", "r²SCAN relaxation, 128 runs (160 atoms): 98 to 742 s each on 16 vCPUs (AMD EPYC, Intel Xeon).", "HSE06 single point, 4 runs (160 atoms): 437 to 565 s each on 16 vCPUs (AMD EPYC)."]}